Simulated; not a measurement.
{"formula": "RbCuZrTe2S", "space_group": "Cmcm", "property": "Bader charges", "method": {"name": "r²SCAN+rVV10, with Bader's analysis of the density", "program": "our DFT code", "known_error": "In our tests on over 100 crystals, our DFT code's and VASP's mean charges of an element differed by 0.01 e in the median, and by about 0.3 e at most, in perchlorates, where our DFT code's match a calculation with all the electrons."}, "notes": ["A Bader charge is not an oxidation state: in a salt it's usually smaller, and in an alloy it also counts how the atoms share the space.", "Our own script averages the atoms' charges, and gives any maximum of the density on a bond between two like atoms of a non-metal or metalloid to those atoms.", "Electrons between the atoms, as in an electride, count as an atom's unless the density has a maximum there.", "The values leave out spin–orbit coupling.", "The remaining notes are on the crystal's structure and ground state.", "r²SCAN+rVV10 puts Cu's and Ag's filled d levels too high, so such a compound's gap is typically 0.6 to 1.1 eV too narrow, and can close."], "values": {"mean_charges_e": {"Rb": 0.79, "Cu": 0.32, "Zr": 1.91, "Te": -0.93, "S": -1.16}, "mean_basin_volumes_Å3": {"Rb": 26.4, "Cu": 13.9, "Zr": 14.2, "Te": 40.2, "S": 26.1}}, "structure": {"cell": {"a": 3.998, "b": 15.78, "c": 10.221}, "sites": [["Rb", "4c", 0, 0.2745, 0.25], ["Cu", "4c", 0, 0.5275, 0.25], ["Zr", "4a", 0, 0, 0], ["Te", "8f", 0, 0.3709, 0.5526], ["S", "4c", 0, 0.9516, 0.25]], "relaxed_in": "r²SCAN+rVV10", "starting_structure": "a calculated one from the Open Quantum Materials Database"}, "ground_state": {"method": "r²SCAN+rVV10", "program": "our DFT code", "energy_above_hull_meV_per_atom": 19, "magnetic_order": "none"}, "run_times": {"this_property": ["Our DFT code, r²SCAN+rVV10 single point with Bader charges (12 atoms, 375 k-points): 33 s on 16 vCPUs (Intel Xeon)."]}}